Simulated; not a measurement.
{"material": "P6/mmm TaB₂(0001) on Pm-3m PdCu₃(111)", "family": "joints between two conductors", "design": {"substrate": "PdCu3", "film": "TaB2", "fit": 1}, "method": "One abrupt interface between two stoichiometric slabs in vacuum, at 0 K, with the film strained to the substrate. Indices are on the axes of each space group's standard setting. Each crystal was relaxed beforehand in r²SCAN+rVV10 in VASP. The learned potential PET-MAD ranked its faces and endings, and with D3 chose the arrangement, and but for magnetic metals and some other magnets set the film's thinning and inner displacements and each slab's far face, which DFT holds as they are. r²SCAN+rVV10 in our DFT code (PAW, 480 eV, dipole correction) relaxed up to 6 Å on each side of the interface, and the same atoms of each slab alone, for up to three pairs of endings. The values are those of the pair with the highest work of separation less the cost of its two cuts, which is the potential's less what the bare slabs gain in DFT.", "check_against_measurements": {"summary": "The works were compared with published values for 30 pairs. The 6 pairs of solid elements, whose values rest on estimated surface energies, were 0.27 J/m² off (root mean square), but the 24 of a metal on a carbide, nitride or boride, mostly measured as liquid drops and then raised by 28% (the median by which the solid metals' calculated surface energies exceed their liquids' measured surface tensions), were 1.3 J/m² too high on average, and their differences hardly beat predicting none (1.15 against 1.26 J/m²). The work functions of 41 faces, nearly all of elements, were 0.31 eV off, and 0.11 eV too low on average. Works between other compounds, and the distance, are unchecked. About a fifth of the library was added after this comparison: most of its magnets, ordered alloys and semimetals, every crystal of over 24 atoms, and those with Pr, Nd or a noble gas.", "properties": {"work of separation": {"bar": "missed, with an error in a change of 1.18 J/m², against a bar of 0.45 and 1.44 for predicting no change", "least_change_taken_as_resolved": "1.45 J/m²"}, "contact potential": {"bar": "missed, with an error in a change of 0.41 eV, against a bar of 0.30 and 0.82 for predicting no change", "least_change_taken_as_resolved": "0.45 eV"}}}, "warnings": ["Nothing tests how far the two crystals would react in time, or whether this interface could be grown. Other faces, endings or oxygen contents can give very different values."], "substrate": {"formula": "PdCu3", "space_group": "Pm-3m", "lattice_lengths_A": [3.665, 3.665, 3.665], "face": "(111)", "cells_in_the_ending": 1, "outer_planes_before_relaxing": "PdCu₃, PdCu₃ at 2.1 Å", "on_the_relaxed_bare_face": "each element's outermost atom lies at a depth of 0.0 Å for Pd and 0.1 Å for Cu", "bare_work_function_eV": 4.92}, "film": {"formula": "TaB2", "space_group": "P6/mmm", "lattice_lengths_A": [3.082, 3.082, 3.31], "face": "(0001)", "cells_in_the_ending": 1, "outer_planes_before_relaxing": "Ta, B₂ at 1.7 Å", "on_the_relaxed_bare_face": "each element's outermost atom lies at a depth of 0.0 Å for Ta and 1.6 Å for B", "note": "The lattice lengths are the unstrained crystal's, and the bare levels the strained film's.", "bare_work_function_eV": 4.94}, "fit": "3 cells of TaB₂(0001) on 1 of PdCu₃(111), with [01-10] along [10-1], in 23.3 Å² and 60 atoms; the film is strained by −2.9% and −2.9% in the plane and +2.8% along its normal", "values": {"work_of_separation_J_per_m2": 4.51, "shortest_distance_across_A": 2.51, "contact_potential_eV": 0.02}, "standard_errors": {}, "definitions": {"work_of_separation_J_per_m2": "The energy to part the interface into two relaxed slabs, with the film still strained.", "shortest_distance_across_A": "The shortest distance between an atom of the substrate and one of the film.", "contact_potential_eV": "The film's work function less the substrate's, on the bare faces that join."}, "search": ["the learned potential PET-MAD, with D3's dispersion, relaxed 32 placings of 2 pairs of endings, and has a work of separation of 4.74 J/m² for this one", "PdCu₃ ends, before relaxing and in one cell of its face, in PdCu₃, PdCu₃ at 2.1 Å", "TaB₂ ends, before relaxing and in one cell of its face, in Ta, B₂ at 1.7 Å"], "other_endings": ["in the same DFT with TaB₂ ending in B₂, Ta at 1.7 Å, which ranks 1.18 J/m² behind: contact potential +1.56 eV and work of separation 3.26 J/m², with a bare work function of 6.48 eV for TaB₂ and B–Cu nearest across (its joined cell's furthest atom, of Cu, moved 0.09 Å)"], "bonding": "shortest distance across 2.51 Å (Ta–Cu, the film's atom first); contacts within 1.17 times their covalent radii and 0.7 Å of both atoms' shortest: Ta–Cu 30.1 per nm² at 2.51–3.05 Å, Ta–Pd 8.6 per nm² at 2.57–2.91 Å", "structure": {"cell_A": [[5.183, 0.0, 0.0], [-2.592, 4.489, 0.0], [0.0, 0.0, 38.4]], "symbols": "Pd Cu Cu Cu Pd Cu Cu Cu Pd Cu Cu Cu Pd Cu Cu Cu Pd Cu Cu Cu Pd Cu Cu Cu B B Ta B B Ta B B Ta B B Ta B B Ta B B Ta B B Ta B B Ta B B Ta B B Ta B B Ta B B Ta", "substrate_atoms": 24, "positions_from_the_learned_potential_A": [[2.59, 1.5, 6.93], [-1.32, 3.76, 6.98], [-0.0, 1.47, 6.98], [1.32, 3.76, 6.98], [-0.0, 3.0, 9.05], [3.88, 0.76, 9.05], [2.59, 2.99, 9.05], [1.3, 0.76, 9.05], [0.0, 0.0, 11.13], [1.29, 2.25, 11.14], [-0.0, 4.49, 11.14], [-1.3, 2.25, 11.14], [2.59, 1.49, 13.24], [-1.3, 3.74, 13.24], [-0.0, 1.52, 13.21], [1.3, 3.74, 13.23], [0.0, 3.0, 15.34], [3.94, 0.74, 15.28], [2.59, 2.95, 15.37], [1.24, 0.74, 15.28], [2.59, 4.48, 17.5], [1.24, 2.3, 17.53], [2.59, 0.24, 17.23], [-1.25, 2.31, 17.53], [1.72, 1.29, 31.47], [0.86, 2.78, 31.47], [2.59, 2.78, 29.8], [1.72, 1.29, 28.1], [0.86, 2.79, 28.1], [2.59, 2.79, 26.41], [1.72, 1.29, 24.7], [0.86, 2.79, 24.7], [2.59, 2.79, 23.0], [1.72, 1.28, 21.35], [0.85, 2.79, 21.36], [2.59, 2.78, 19.77], [-0.87, 2.78, 31.47], [-1.73, 4.28, 31.47], [-0.01, 4.28, 29.8], [-0.87, 2.79, 28.1], [-1.74, 4.28, 28.1], [-0.01, 4.28, 26.41], [-0.87, 2.79, 24.7], [-1.73, 4.28, 24.7], [-0.01, 4.28, 23.02], [-0.87, 2.79, 21.36], [-1.73, 4.28, 21.35], [-0.01, 4.26, 19.68], [1.72, 4.28, 31.47], [3.45, 1.29, 31.47], [-0.01, 1.29, 29.8], [1.72, 4.28, 28.1], [3.45, 1.29, 28.1], [-0.01, 1.29, 26.41], [1.72, 4.28, 24.7], [3.45, 1.29, 24.7], [-0.01, 1.29, 23.0], [1.72, 4.28, 21.35], [3.44, 1.28, 21.35], [-0.01, 1.31, 19.76]], "relaxed_positions_A": [[2.59, 1.5, 6.93], [-1.32, 3.76, 6.98], [-0.0, 1.47, 6.98], [1.32, 3.76, 6.98], [-0.0, 3.0, 9.05], [3.88, 0.76, 9.05], [2.59, 2.99, 9.05], [1.3, 0.76, 9.05], [0.0, 0.0, 11.13], [1.29, 2.25, 11.14], [-0.0, 4.49, 11.14], [-1.3, 2.25, 11.14], [2.59, 1.5, 13.24], [-1.3, 3.75, 13.25], [0.0, 1.53, 13.23], [1.31, 3.76, 13.25], [0.01, 3.04, 15.36], [3.95, 0.78, 15.31], [2.6, 2.97, 15.38], [1.25, 0.78, 15.31], [2.6, 4.53, 17.52], [1.23, 2.39, 17.55], [2.6, 0.33, 17.27], [-1.22, 2.38, 17.55], [1.72, 1.23, 31.53], [0.86, 2.72, 31.53], [2.59, 2.72, 29.86], [1.72, 1.23, 28.16], [0.86, 2.73, 28.16], [2.58, 2.72, 26.46], [1.72, 1.23, 24.76], [0.86, 2.72, 24.76], [2.58, 2.72, 23.07], [1.72, 1.22, 21.36], [0.86, 2.73, 21.39], [2.59, 2.72, 19.8], [-0.87, 2.72, 31.53], [-1.73, 4.22, 31.53], [-0.01, 4.22, 29.86], [-0.87, 2.72, 28.16], [-1.74, 4.22, 28.16], [-0.01, 4.22, 26.46], [-0.87, 2.72, 24.76], [-1.73, 4.22, 24.76], [-0.01, 4.22, 23.09], [-0.87, 2.72, 21.39], [-1.73, 4.22, 21.37], [-0.0, 4.17, 19.69], [1.72, 4.22, 31.53], [3.45, 1.23, 31.53], [-0.01, 1.23, 29.86], [1.72, 4.22, 28.16], [3.45, 1.23, 28.16], [-0.01, 1.23, 26.46], [1.72, 4.22, 24.76], [3.45, 1.23, 24.76], [-0.01, 1.23, 23.07], [1.72, 4.22, 21.37], [3.45, 1.22, 21.37], [-0.01, 1.25, 19.78]], "largest_force_eV_per_A": 0.032}, "run_times": ["structure search with the learned potential PET-MAD and D3 (60 atoms): 119 s on 16 vCPUs (AMD EPYC).", "r²SCAN+rVV10 relaxation of a slab in our DFT code, 5 runs (24 to 60 atoms): 18 to 118 s each on 16 vCPUs (AMD EPYC).", "r²SCAN+rVV10 single point of a slab in our DFT code, 5 runs (24 to 60 atoms): 31 to 130 s each on 16 vCPUs (AMD EPYC, Intel Xeon)."]}